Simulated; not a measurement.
{"formula": "Fe7Sb10O18Cl8", "space_group": "P-1", "property": "effective masses", "method": {"name": "r²SCAN+U+rVV10 without spin–orbit coupling or phonons, as the bare bands' conductivity masses, averaged over each edge's carriers at 300 K", "program": "The DFT code and BoltzTraP2 26.3.1"}, "notes": ["A carrier's mass is the harmonic mean over directions.", "The distance to the next band is the least at one k-point, among the states within 0.1 eV of the edge.", "A density-of-states mass is that of one band with both spins which would hold as many carriers.", "Spin–orbit coupling on its heavy atoms can change the masses markedly.", "The moments are held in their order, which a real crystal may have lost at 300 K. Another order, even of nearly the same energy, can halve or double a heavy mass.", "Values are capped at 50 mₑ. A heavier mass is only rough, and the interpolation's noise can make it far too light.", "These masses can depend strongly on the U, and with the same U two codes differed by a quarter in one of our tests. Real carriers in such a crystal may hop as small polarons, which are left out.", "Coordinates of k are in the reciprocal axes of the conventional cell.", "The remaining notes are on the crystal's structure and ground state.", "In our tests on oxides, the gap in r²SCAN with a U missed measured ones by 0.5 eV on average, and was about as often too wide as too narrow.", "r²SCAN+U+rVV10 can choose the wrong magnetic order, or give one to a crystal that really has none."], "caution": "Some of these results are doubtful; see the notes after them.", "values": {"electron_mass_mₑ": 1.9, "electron_masses_by_direction_mₑ": {"at 7° from c": 0.79, "at 18° from the normal to the bc plane": 3.8, "at 3° from the normal to the ac plane": 14}, "electron_mass_within_layers_mₑ": 1.4, "electron_density_of_states_mass_mₑ": 1.5, "effective_density_of_conduction_states_at_300_K_per_cm3": 4.8e+19, "conduction_bottom_at": "zone-boundary point k = (0, 0.5, 0.5)", "distance_to_the_next_conduction_band_of_its_spin_eV": 0.61, "distance_to_the_conduction_bottom_of_the_other_spin_eV": 0.08, "hole_mass_mₑ": "over 50", "hole_masses_by_direction_mₑ": {"at 17° from the normal to the ac plane": 35, "at 16° from a": "over 50", "at 9° from the normal to the ab plane": "over 50"}, "hole_mass_within_layers_mₑ": "over 50", "hole_density_of_states_mass_mₑ": 9.5, "effective_density_of_valence_states_at_300_K_per_cm3": 7.3e+20, "valence_top_at": "zone-boundary point k = (0, 0.5, 0)", "distance_to_the_next_valence_band_of_its_spin_eV": 0.05, "distance_to_the_valence_top_of_the_other_spin_eV": 0.31}, "structure": {"cell": {"a": 9.662, "b": 9.853, "c": 9.884, "alpha": 72.37, "beta": 63.73, "gamma": 65.47}, "sites": [["Fe", "1a", 0, 0, 0], ["Fe", "2i", 0.0179, 0.863, 0.6426], ["Fe", "2i", 0.3384, 0.5871, 0.4691], ["Fe", "2i", 0.3538, 0.7064, 0.7326], ["Sb", "2i", 0.0194, 0.7627, 0.3276], ["Sb", "2i", 0.2974, 0.3442, 0.7962], ["Sb", "2i", 0.3254, 0.481, 0.0921], ["Sb", "2i", 0.3317, 0.9756, 0.4237], ["Sb", "2i", 0.3415, 0.8722, 0.1268], ["O", "2i", 0.0659, 0.0787, 0.5465], ["O", "2i", 0.104, 0.9039, 0.1449], ["O", "2i", 0.2242, 0.0274, 0.2694], ["O", "2i", 0.262, 0.705, 0.2945], ["O", "2i", 0.2658, 0.7972, 0.5564], ["O", "2i", 0.3585, 0.3473, 0.9634], ["O", "2i", 0.4003, 0.4957, 0.6584], ["O", "2i", 0.4398, 0.6146, 0.9128], ["O", "2i", 0.4911, 0.8226, 0.2574], ["Cl", "2i", 0.0294, 0.6093, 0.6354], ["Cl", "2i", 0.0702, 0.7244, 0.9244], ["Cl", "2i", 0.2747, 0.9841, 0.777], ["Cl", "2i", 0.359, 0.3237, 0.4417]], "relaxed_in": "r²SCAN+U+rVV10 (U = 2.5 eV on Fe)", "starting_structure": "a measured one from the Crystallography Open Database"}, "ground_state": {"method": "r²SCAN+U+rVV10", "program": "dft", "energy_above_hull_meV_per_atom": 0, "magnetic_order": "ferrimagnetic", "kind_of_order_is_decided_in_this_method": false}, "notes_on_the_results": {"notes": ["The valence band comes within 0.02 eV of its top at the zone-boundary point k = (0, 0.5, 0.5) too.", "Holes, whose edge lies at the zone-boundary point k = (0, 0.5, 0): 35.3 mₑ at 17° from the normal to the ac plane, 110 at 16° from a and 360 at 9° from the normal to the ab plane, with a harmonic mean of 75. Within the layers the mass runs from 37.1 mₑ at 9° from [1−10] to 290 at 2° from c, with a harmonic mean of 66, or 42.6 with the heavier counted as 50. Their band comes within 0.02 eV of that edge at the zone-boundary point k = (0, 0.5, 0.5), where the gap counts as direct. Their density-of-states mass, that of one band with both spins which would hold as many carriers as all their valleys do, is 9.49 mₑ. At the edge's own wavevector, the next band of its spin lies 0.11 eV lower. Among the states within 0.1 eV of the edge, that vertical distance falls to about 0.05 eV. The other spin's edge lies about 0.31 eV lower.", "The remaining notes are on the crystal's structure and ground state.", "The magnetic order is undecided, since the lowest states are too close to rank with confidence.", "The gap depends on the order: in r²SCAN+U+rVV10 and on the same k-points, another state, with opposed spins and no net moment, has a gap that is 0.09 eV wider."], "on_the_method": {"known_error": "We have no test on magnets or on bands as narrow as its holes', whose masses depend strongly on the functional and the U, and whose real carriers often hop as small polarons."}}, "run_times": {"this_property": ["r²SCAN+U+rVV10 single point with band energies, 10 runs (43 atoms, 4×4×4 k-mesh, spin-polarised): from 64 s (bands at 1 k-point) to 4.9 min (bands at 160 k-points) on 16 vCPUs, summing to 35 min.", "BoltzTraP2, band interpolation and Boltzmann transport (43 atoms, 9 bands, 569 irreducible k-points): 5 s on 4 vCPUs (Intel Xeon).", "Together these used 9.2 vCPU-hours."]}}